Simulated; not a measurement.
{"formula": "Ni2MnGeO6", "space_group": "R3", "property": "refractive index and optical absorption", "method": {"name": "r²SCAN+U by independent particles, moved to HSE06's gap, without excitons, local fields, phonons or spin–orbit coupling", "program": "dft", "known_error": "We have no test on magnets, and in our tests on 54 other crystals with direct gaps over 1.2 eV, it missed the refractive index measured below the gap by 3% on average."}, "notes": ["In a magnet one shift for all transitions is crude, and those within an ion's own shell, which colour many such crystals, are missing.", "The onsets share the error of HSE06's gap. In our tests on 44 magnetic insulators of 3d metals, HSE06 missed the measured gap, mostly an edge of absorption, by 0.7 eV on average, and was usually too wide.", "Coordinates of k are in the reciprocal axes of the conventional cell.", "The remaining notes are on the crystal's structure and ground state.", "In our tests on oxides, the gap in r²SCAN with a U missed measured ones by 0.5 eV on average, and was about as often too wide as too narrow.", "r²SCAN+U can choose the wrong magnetic order, or give one to a crystal that really has none."], "caution": "The crystal's structure or ground state is in some doubt; see the notes after the results.", "values": {"refractive_index_at_long_wavelengths": 2.41, "electronic_permittivity": 5.82, "refractive_index_at_589_nm": 2.62, "refractive_index_at_589_nm_by_polarisation": {"across c": 2.6, "along c": 2.64}, "birefringence_at_long_wavelengths": 0.012, "birefringence_at_589_nm": 0.034, "abbe_number": null, "onset_of_direct_absorption_at_1_per_μm_eV": 2.8, "onset_above_band_gap_eV": 0.83, "onset_of_direct_absorption_at_10_per_μm_eV": 2.98, "direct_absorption_at_589_nm_per_μm": 0, "efficiency_of_an_ideal_solar_cell_0.5_μm_thick_by_direct_absorption_percent": 4.6}, "structure": {"cell": {"a": 4.963, "c": 13.244}, "sites": [["Ni", "3a", 0, 0, 0], ["Ni", "3a", 0, 0, 0.4997], ["Mn", "3a", 0, 0, 0.204], ["Ge", "3a", 0, 0, 0.7065], ["O", "9b", 0.0462, 0.3471, 0.7729], ["O", "9b", 0.0485, 0.6997, 0.2742]], "relaxed_in": "r²SCAN+U (U = 2.4 eV on Ni and 1.7 eV on Mn)", "starting_structure": "a calculated one from the Alexandria database"}, "ground_state": {"method": "r²SCAN+U", "program": "dft", "energy_above_hull_meV_per_atom": 79, "magnetic_order": "ferrimagnetic", "kind_of_order_is_decided_in_this_method": false}, "notes_on_the_results": {"notes": ["Every transition is moved up by 0.82 eV, which makes the least direct gap 2.79 eV, as in HSE06. The band gap in HSE06 is 1.97 eV, and without a phonon or the flip of a spin nothing is absorbed between the two.", "The transition across r²SCAN+U's least direct gap, at a point near k = (0.12, 0.34, 0.9), is weak: its Kane energy 2|p|²/m is 0.14 eV, as a mean over polarisations (0.06 across c and 0.29 along c). No transition at that point up to 3.0 eV higher has a mean Kane energy of 1 eV.", "The polarisations' onsets lie close together: their spread, from where one reaches 1 per μm to where all do, is 0.04 eV.", "Up to 10 eV, the mean ε₂, smoothed, has peaks of 6.6 at 3.5 eV, 4.5 at 5.1 eV and 5.8 at 6.0 eV.", "The mean index rises by 0.2307 from 656 to 486 nm, for an Abbe number of 7.0, which doesn't count, since with the flip of a spin the crystal could absorb some of that light across its band gap.", "Sunlight (AM1.5G) offers 15.3 mA/cm² above the band gap of 1.97 eV, of which a film 500 nm thick on a mirror, with no reflection at its front, absorbs 3.1 by direct transitions. With only the radiative loss of a perfect absorber with that gap, a film's efficiency would be 4.6%.", "The remaining notes are on the crystal's structure and ground state.", "The magnetic order is undecided, since the lowest states are too close to rank with confidence."]}, "run_times": {"this_property": ["HSE06 single point with band energies (10 atoms, 98 k-points, bands at 3 k-points, spin-polarised): 45 s on 16 vCPUs (AMD EPYC).", "r²SCAN+U single point with independent-particle optics, 2 runs (10 atoms, 432 k-points, spin-polarised): 2.4 min (1 k-point for the optics, 29 empty bands) and 10 min (40 empty bands) on 4 vCPUs (AMD EPYC).", "Together these used 64 vCPU-minutes."]}}